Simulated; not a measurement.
{"formula": "Cu2InAlS4", "space_group": "I-42m", "property": "Pockels effect", "method": {"name": "r²SCAN perturbation theory for χ⁽²⁾, the Raman tensors, the Born charges and the vibrations at Γ, in a clamped cell at 0 K and at low optical frequency", "program": "The DFT code, with our own scripts for combining those by Veithen, Gonze and Ghosez's formula", "known_error": "In our tests on three crystals whose gaps in r²SCAN are under 1.5 eV, CdSe's r was 0.9 times the measured one, GaAs's 1.4 times, and CuCl's had the wrong sign."}, "notes": ["r is in Voigt's notation, with x, y and z along a, b and c. Symmetry gives the entries that aren't listed, and all change sign in the inverted crystal.", "Each largest value is over all polarisations of the light and directions of the field. The field's sense, which isn't given, is the one that makes r positive, and its parts' signs follow that.", "A field E changes the refractive index n by −n³rE/2.", "Copper's filled 3d levels lie too high in r²SCAN, which often makes the gap far too narrow, so the electrons' response may be several times too large.", "The remaining notes are on the crystal's structure and ground state.", "r²SCAN puts Cu's and Ag's filled d levels too high, so such a compound's gap is typically 0.6 to 1.1 eV too narrow, and can close."], "structure": {"cell": {"a": 5.416, "c": 10.739}, "sites": [["Cu", "4d", 0, 0.5, 0.25], ["In", "2a", 0, 0, 0], ["Al", "2b", 0, 0, 0.5], ["S", "8i", 0.2325, 0.2325, 0.3689]], "relaxed_in": "r²SCAN", "starting_structure": "a calculated one from the Alexandria database"}, "values": {"largest_r_pm_per_V": 0.71, "largest_n3r_pm_per_V": 12.8, "largest_n3r_over_the_permittivity_along_the_field_pm_per_V": 1.32, "of_the_largest_r": {"light_polarised": "at θ = 47° from z and φ = 45° from x", "field": "at θ = 75° from z and φ = −135° from x", "electrons_part_pm_per_V": -0.4, "ions_part_pm_per_V": 1.11, "clamped_permittivity_along_the_field": 9.74, "vibrations_that_give_most": [{"frequency_cm-1": 256, "part_pm_per_V": 0.92, "kinetic_energy": "75% on S and 16% on Cu"}, {"frequency_cm-1": 193, "part_pm_per_V": 0.78, "kinetic_energy": "40% on S, 23% on Cu, 20% on Al and 17% on In"}, {"frequency_cm-1": 308, "part_pm_per_V": -0.45, "kinetic_energy": "85% on S and 14% on In"}]}, "r_pm_per_V": {"r41": 0.69, "r63": -0.35}, "electrons_parts_pm_per_V": {"r41": -0.49, "r63": -0.5}, "ions_parts_pm_per_V": {"r41": 1.18, "r63": 0.15}, "refractive_indices_for_light_polarised": {"across c": 2.609, "along c": 2.642}}, "ground_state": {"method": "r²SCAN", "program": "dft", "energy_above_hull_meV_per_atom": 4, "magnetic_order": "none"}, "notes_on_the_results": {"notes": ["The electrons' response keeps r²SCAN's own gap, which is about 0.9 eV on its k-mesh, though a mesh can miss the band edges. The cell is clamped, as above its acoustic resonances, so the part that a piezoelectric strain adds is left out.", "The product n³r is largest for about the same light and field as r.", "The ratio of n³r to the clamped permittivity along the field is largest for about the same light and field as r."]}, "run_times": {"this_property": ["r²SCAN DFPT Raman tensors and χ⁽²⁾ with their ground state (8 atoms, 5×5×5 k-mesh, 9×9×9 k-mesh for the density and further k-points of its own for the field's response): 3.8 min on 16 vCPUs (AMD EPYC).", "r²SCAN DFPT Γ-point phonons, permittivity and Born charges with their ground state (8 atoms, 147 k-points, 9×9×9 k-mesh for the density and further k-points of its own for the field's response): 49 s on 16 vCPUs (AMD EPYC).", "Together these used 74 vCPU-minutes."]}}